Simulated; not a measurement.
{"formula": "K2LiInAs2", "space_group": "Cmce", "property": "point defect", "of": {"defect": "interstitial H"}, "method": {"name": "r²SCAN+rVV10 supercell at one k-point, searched from several starting structures in PBEsol, corrected for its size, and set against HSE06's band edges", "program": "VASP 6.6.1, with our DFT code for the band edges and the permittivity, and pydefect 0.10.1 for the correction", "known_error": "Hydrogen's levels were 0.07 eV from measured ones on average in eight semiconductors; formation energies were 0.5 eV off for Schottky and Frenkel pairs, nearly all in halides, and a like calculation of neutral oxygen vacancies was 0.8 eV off."}, "notes": ["Charges from +1 to −1 were calculated, in a supercell of 48 atoms whose images lie 11.9 Å apart. There, at one mean-value k-point, away from Γ, VASP relaxed twelve defect structures with PBEsol, and then, with r²SCAN+rVV10, the best at each charge that the defect held. A relaxation stops, often at its first step in the second functional, once it is predicted to gain under 4 meV more in the first or 8 meV in the second, and that gain is counted. One that runs out of steps may have up to 50 meV left. The size correction (after Kumagai and Oba) uses a static permittivity of 9.0 to 14.0 by axis.", "H₂ is taken as no richer than at 1000 K and 1 bar, and all else is at 0 K.", "Only its likeliest places were calculated, so a lower one may have been missed. Only the nearest neighbours are listed, so longer bonds may be left out.", "The remaining notes are on the crystal's structure and ground state.", "The gap in r²SCAN+rVV10 is typically 20 to 30% too narrow, by our tests."], "structure": {"cell": {"a": 12.818, "b": 15.461, "c": 6.367}, "sites": [["K", "8e", 0.25, 0.1766, 0.25], ["K", "8f", 0, 0.1741, 0.7263], ["Li", "8d", 0.3805, 0, 0], ["In", "8d", 0.1319, 0, 0], ["As", "8e", 0.25, 0.3987, 0.25], ["As", "8f", 0, 0.0984, 0.2312]], "relaxed_in": "r²SCAN+rVV10", "starting_structure": "a measured one from the Crystallography Open Database"}, "values": {"host_band_gap_eV": 1.42, "stable_charges": [1, -1], "transition_levels": [{"charges": "+1/-1", "above_valence_band_eV": 1.05, "below_conduction_band_eV": 0.36}], "formation_energy_with_fermi_level_at_valence_band_top_eV": {"+1": 0.67, "-1": 2.78}, "formation_energy_with_fermi_level_in_mid_gap_eV": 1.38, "growth_for_these_energies": {"favours_the_defect": "most", "chemical_potentials_from_elements_at_0_K_eV": {"H": -0.71}, "in_equilibrium_with": ["H₂ gas at 1000 K and 1 bar"]}}, "ground_state": {"method": "r²SCAN+rVV10", "program": "our DFT code", "energy_above_hull_meV_per_atom": 0, "magnetic_order": "none"}, "notes_on_the_results": {"notes": ["Aligned by the mean electrostatic potential, HSE06's valence-band top lies 0.18 eV below r²SCAN+rVV10's, and its conduction-band bottom 0.08 eV above r²SCAN+rVV10's, whose gap is 1.15 eV with the supercell's settings. Unless it is said below, a deep level stays put while those edges move, so its depth changes by that edge's shift.", "The level (+1/−1) takes more than one electron at once (negative U), and there the charge 0 lies 0.34 eV higher by a hydrogen-like estimate.", "At a charge of +1, it has 1 As at 1.56 Å. At a charge of −1, it has 4 K at 2.39 to 2.44 Å."]}, "run_times": {"this_property": ["Our DFT code, r²SCAN single point (24 atoms, 16 k-points): 22 s on 4 vCPUs (AMD EPYC).", "Our DFT code, r²SCAN single point (24 atoms, 72 k-points): 12 s on 16 vCPUs (AMD EPYC).", "Our DFT code, r²SCAN single point with band energies (24 atoms, 16 k-points, bands at 31 k-points): 12 s on 16 vCPUs (AMD EPYC).", "Our DFT code, r²SCAN single point with band energies, 3 runs (24 atoms, 16 k-points): from 27 s (bands at 9 k-points) to 31 s (bands at 5 k-points) on 4 vCPUs (AMD EPYC), summing to 86 s.", "Our DFT code, HSE06 single point with band energies (24 atoms, 45 k-points, bands at 1 k-point): 5.1 min on 32 vCPUs (AMD EPYC).", "Our DFT code, r²SCAN single point with band energies (24 atoms, 45 k-points, bands at 4 k-points): 12 s on 16 vCPUs (AMD EPYC).", "Our DFT code, r²SCAN DFPT Γ-point phonons, permittivity and Born charges with their ground state (24 atoms, 45 k-points, further k-points of its own for the field's response): 2.9 min on 16 vCPUs (AMD EPYC).", "pydefect, finite-size charge corrections, 12 runs: 2 to 3 s each on 4 vCPUs (Intel Xeon), summing to 25 s.", "Its runs, timed or not, include those on the perfect crystal, and any on an element, but not those behind its hull of competing phases."]}}